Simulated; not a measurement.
{"formula": "Ta5Rh4Ir", "space_group": "P4/mmm", "property": "optical response and colour of a metal", "method": {"name": "r²SCAN", "program": "dft", "known_error": "In our tests on 21 metals, its reflectance near 633 nm missed the measured one by 4 percentage points in the median, but by 19 to 28 in copper, TiN and AuAl₂, and in an earlier test by 38 in VN."}, "notes": ["The spectrum is that of independent particles, without local fields or spin–orbit coupling. The free electrons' damping isn't calculated, but taken as 0.1 eV. The transitions between bands are smeared by 0.1 eV, and their lifetimes, which would smooth peaks and dips, are left out.", "A reflectance is a flat surface's at normal incidence, and the colour is that of its mirror reflection in daylight. They and ε are means over polarisations. The film is free-standing and has that mean ε, and the sunlight is AM1.5G. The sphere is far smaller than the wavelength, and a value for a range is a mean over photon energy. The dip is the lowest clear local minimum from 390 to 750 nm, and its place is only rough.", "The lowest plasmon is taken as the first energy at which ε₁ rises through zero with an ε₂ under 2, or under 5 if that zero is sharp."], "values": {"unscreened_plasma_energy_of_free_electrons_eV": 7.04, "least_unscreened_plasma_energy_over_polarisations_eV": 6.59, "polarisation_of_plasmon_and_onset": "none, as they are those of the mean ε", "lowest_plasmon_eV": null, "interband_onset_eV": null, "reflectance_percent": {"450 nm": 56, "550 nm": 56, "633 nm": 51, "650 nm": 50}, "permittivity_at_633_nm": {"ε1": 9.0, "ε2": 23}, "dip_in_reflectance": {"wavelength_nm": 720, "reflectance_percent": 46}, "interband_ε2": {"0.5 eV": 40, "0.75 eV": 23, "1 eV": 16, "1.25 eV": 13, "1.5 eV": 13, "2 eV": 24, "3 eV": 21, "5 eV": 13}, "colour_CIELAB": {"L*": 79, "a*": -3, "b*": -1, "C*": 3}, "sunlight_absorbed_by_an_opaque_piece_percent": 37, "daylight_through_a_10_nm_film_percent": 16, "width_of_hyperbolic_range_eV": 0.0, "absorption_of_a_small_sphere_in_water_um2_per_um3": {"400 to 700 nm": 10, "700 to 1350 nm": 6.7}, "mean_interband_ε2_from_800_to_2500_nm": 19}, "structure": {"cell": {"a": 2.863, "c": 19.103}, "sites": [["Ta", "1a", 0, 0, 0], ["Ta", "2g", 0, 0, 0.1995], ["Ta", "2g", 0, 0, 0.3996], ["Rh", "2h", 0.5, 0.5, 0.1001], ["Rh", "2h", 0.5, 0.5, 0.299], ["Ir", "1d", 0.5, 0.5, 0.5]], "relaxed_in": "r²SCAN", "starting_structure": "a calculated one from the Alexandria database"}, "ground_state": {"method": "r²SCAN", "program": "dft", "energy_above_hull_meV_per_atom": 64, "magnetic_order": "none"}, "notes_on_the_results": {"notes": ["The free electrons' plasma energy is 7.04 eV (7.3 across c and 6.6 along c). The mean ε₁ first rises through zero at 1.57 eV, but with an ε₂ of 15 that is too damped to count as a plasmon. The mean ε has no plasmon up to 24 eV.", "Up to 8 eV, the mean ε₂ of the transitions between bands has a local peak of 27 at 2.3 eV. It is already over 1 at 0.3 eV, the lowest energy that is looked at, so no onset is given.", "At 633 nm, by axis, ε is 10 + 28i across c and 6.6 + 14i along c. Depending on the polarisation, it reflects 55% across c and 42% along c, a contrast of 13 points.", "Between 0.5 and 5 eV, a small sphere of it in water absorbs with its most prominent peak at 1.54 eV, where its cross-section for each volume is 12 μm² per μm³ and ε is −4.0 + 8.9i for the polarisation that absorbs most. By 5 eV that cross-section has risen further, to 43. The sphere's plasmon needs ε₁ near −3.5 and a small ε₂.", "From 3.31 eV to 4.92 eV, ε₁ is negative for one polarisation and positive for another, and that is the widest of several such stretches. But to count as hyperbolic it has to be larger in size than ε₂ in both, and no such range is 0.05 eV wide. Within that stretch it comes nearest at 3.84 eV, where ε is −5.7 + 15i across c and 5.0 + 13i along c."]}, "run_times": {"this_property": ["r²SCAN single point with independent-particle optics (10 atoms, 484 k-points, 242-point k-mesh for the optics, 178 bands, k·p interpolation between the k-points): 2.2 min on 4 vCPUs (AMD EPYC)."]}}